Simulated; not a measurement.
{"formula": "CoRh2Ga3", "space_group": "P4/mmm", "property": "relaxed structure and formation energy", "method": {"name": "r²SCAN", "program": "dft", "known_error": "On magnetic metals in our tests, it missed measured formation enthalpies by 0.08 eV per atom and volumes by 2% on average. Its competing phases and elements may have used any of our builds. Put on one zero, their energies agreed within 0.13 meV per atom in nine of ten, but about one magnetic run in fifty ended in another state."}, "notes": ["A learned potential took the relaxation's first steps, and DFT finished it. No distortion of lower symmetry was looked for, except any that an order of spins or orbitals brings, so the crystal may be unstable against one.", "The hull is built from a list of measured and predicted phases of these elements, in the same method. Most of those were relaxed by a learned potential and then loosely by DFT, which in a few left the potential's cell as it was.", "In our tests the cohesive energies of 22 transition metals missed by 0.4 eV per atom on average, and a compound carries its elements' errors in proportion.", "The states at the Fermi level are averaged over about 0.1 eV.", "A label such as Ga1 counts that element's sites, in the structure's order.", "The formation energy is relative to ferromagnetic fcc Co (lower in r²SCAN than its usual form), fcc Rh and α-Ga.", "Our list of phases has no other structure of this formula, so none was compared.", "r²SCAN puts the magnetic metals Cr, Fe and Co too low in energy beside many of their compounds, so one that has been made can seem unstable, most of all where that element is among its competing phases. In our tests, the formation energies of CoSb, Co₂P, Zr₂Co, HfCo₂, FeGe, FeSi and Cr₃Si lay about 0.1 to 0.2 eV per atom above measured ones, but those of Pt's alloys with Cr or Fe (CrPt₃, FePt, FePt₃ and Fe₃Pt) lay about as far below.", "r²SCAN can give a metal moments that are too large, or that the real one lacks, and can choose the wrong order."], "caution": "Some of these results are doubtful; see the notes after them.", "structure": {"cell": {"a": 2.955, "c": 8.912}, "sites": [["Co", "1a", 0, 0, 0], ["Rh", "2g", 0, 0, 0.3291], ["Ga", "1d", 0.5, 0.5, 0.5], ["Ga", "2h", 0.5, 0.5, 0.155]], "relaxed_in": "r²SCAN", "before_relaxation": {"source": "a calculated one from the Alexandria database", "space_group": "P4/mmm", "cell": {"a": 3.002, "c": 8.884}, "sites": [["Co", "1a", 0, 0, 0], ["Rh", "2g", 0, 0, 0.3281], ["Ga", "1d", 0.5, 0.5, 0.5], ["Ga", "2h", 0.5, 0.5, 0.1533]]}}, "values": {"formation_energy_eV_per_atom": -0.546, "energy_above_hull_meV_per_atom": 2, "cohesive_energy_eV_per_atom": 4.57, "band_gap_eV": 0.0, "states_at_fermi_level_per_eV_per_atom": 0.28, "unenhanced_sommerfeld_coefficient_mJ_per_K2_per_mol_of_atoms": 0.66, "density_g_per_cm3": 10.11, "volume_Å3_per_atom": 12.97, "magnetic_order": "antiferromagnetic", "kind_of_order_is_decided_in_this_method": false, "net_moment_μB_per_formula_unit": 0.0, "dimensions_of_bonding": 3, "is_polar": false, "nearest_neighbours_Å": {"Co–Ga": 2.5, "Rh–Ga": 2.59}, "neighbours": {"Co": "8 Ga at 2.50 Å and 2 Rh at 2.93 Å", "Rh": "8 Ga (4 at 2.59 and 4 at 2.60 Å), 1 Co at 2.93 Å and 5 Rh (4 at 2.95 and 1 at 3.05 Å)", "Ga1": "8 Rh at 2.59 Å and 4 Ga at 2.95 Å", "Ga2": "4 Co at 2.50 Å, 4 Rh at 2.60 Å and 5 Ga (1 at 2.76 and 4 at 2.95 Å)"}, "shortest_distances_of_other_pairs_Å": {"Co–Co": 2.95}, "lowest_mixture_of_other_formulas": [{"formula": "RhGa", "space_group": "Pm-3m", "share_of_atoms": 0.667, "formation_energy_eV_per_atom": -0.727, "structure_is_from": "the Materials Project"}, {"formula": "CoGa", "space_group": "Pm-3m", "share_of_atoms": 0.333, "formation_energy_eV_per_atom": -0.189, "structure_is_from": "the Materials Project"}], "energy_above_that_mixture_meV_per_atom": 2}, "notes_on_the_results": {"notes": ["The relaxed crystal is itself among the listed phases, one from Alexandria.", "The magnetic order is undecided, since the lowest states are too close to rank with confidence.", "In its magnetic order, a distortion strains the crystal by up to 0.3%, which is averaged out in the structure that is given.", "Its electrons could fill whole bands, but these overlap the next by at least 1.25 eV."]}, "run_times": {"relaxation_and_ground_state": ["The learned potential PET-OMat, first guess at the structure, which DFT may not use (6 atoms): 10 s on 4 vCPUs (AMD EPYC).", "r²SCAN single point, 11 runs: from 5 s (6 atoms, 128 k-points, spin-polarised) to 35 s (12 atoms, 294 k-points, spin-polarised, light settings) on 4 vCPUs (AMD EPYC), summing to 3.2 min.", "r²SCAN single point, 10 runs (spin-polarised): from 9 s (12 atoms, 300 k-points, light settings) to 35 s (24 atoms, 288 k-points) on 16 vCPUs (AMD EPYC), summing to 3.2 min.", "r²SCAN relaxation, 6 runs (spin-polarised): from 14 s (12 atoms, 280 k-points, 6 steps) to 33 s (24 atoms, 140 k-points, 6 steps) on 16 vCPUs (AMD EPYC), summing to 2.1 min.", "r²SCAN single point with band energies (12 atoms, 576 k-points, bands at 251 k-points, spin-polarised): 33 s on 16 vCPUs (AMD EPYC).", "Together these used 1.8 vCPU-hours."]}}